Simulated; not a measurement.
{"formula": "La2ZnSnBi3", "space_group": "P-4m2", "property": "optical response and colour of a metal", "method": {"name": "r²SCAN+rVV10", "program": "dft", "known_error": "In our tests on 21 metals, its reflectance near 633 nm missed the measured one by 4 percentage points in the median, but by 19 to 28 in copper, TiN and AuAl₂, and in an earlier test by 38 in VN."}, "notes": ["The spectrum is that of independent particles, without local fields or spin–orbit coupling. The free electrons' damping isn't calculated, but taken as 0.1 eV. The transitions between bands are smeared by 0.1 eV, and their lifetimes, which would smooth peaks and dips, are left out.", "A reflectance is a flat surface's at normal incidence, and the colour is that of its mirror reflection in daylight. They and ε are means over polarisations. The film is free-standing and has that mean ε, and the sunlight is AM1.5G. The sphere is far smaller than the wavelength, and a value for a range is a mean over photon energy. The dip is the lowest clear local minimum from 390 to 750 nm, and its place is only rough.", "r²SCAN+rVV10 misplaces the f levels of La, so the transitions from or to them are unreliable.", "The lowest plasmon is taken as the first energy at which ε₁ rises through zero with an ε₂ under 2, or under 5 if that zero is sharp. The strongest peak of energy loss can lie far higher. Over 8 eV ε₁ often grazes zero, so the plasmon can be many eV wide, and another zero could have counted. Its energy hasn't been tested against measurement."], "values": {"unscreened_plasma_energy_of_free_electrons_eV": 3.53, "least_unscreened_plasma_energy_over_polarisations_eV": 2.21, "polarisation_of_plasmon_and_onset": "across c", "lowest_plasmon_eV": 13.13, "interband_onset_eV": null, "reflectance_percent": {"450 nm": 50, "550 nm": 47, "633 nm": 43, "650 nm": 42}, "permittivity_at_633_nm": {"ε1": 7.9, "ε2": 13}, "dip_in_reflectance": {"wavelength_nm": 690, "reflectance_percent": 41}, "interband_ε2": {"0.5 eV": 64, "0.75 eV": 33, "1 eV": 22, "1.25 eV": 13, "1.5 eV": 11, "2 eV": 14, "3 eV": 17, "5 eV": 7.5}, "colour_CIELAB": {"L*": 74, "a*": -3, "b*": -4, "C*": 4}, "sunlight_absorbed_by_an_opaque_piece_percent": 47, "daylight_through_a_10_nm_film_percent": 26, "width_of_hyperbolic_range_eV": 0.0, "absorption_of_a_small_sphere_in_water_um2_per_um3": {"400 to 700 nm": 13, "700 to 1350 nm": 8.2}, "mean_interband_ε2_from_800_to_2500_nm": 26}, "structure": {"cell": {"a": 4.548, "c": 10.096}, "sites": [["La", "2g", 0, 0.5, 0.2419], ["Zn", "1a", 0, 0, 0], ["Sn", "1c", 0.5, 0.5, 0.5], ["Bi", "1d", 0, 0, 0.5], ["Bi", "2g", 0, 0.5, 0.8454]], "relaxed_in": "r²SCAN+rVV10", "starting_structure": "a calculated one, made by putting other elements into a structure from the Materials Project or the Crystallography Open Database and relaxing it with the learned potential PET-OMat"}, "ground_state": {"method": "r²SCAN+rVV10", "program": "dft", "energy_above_hull_meV_per_atom": 46, "magnetic_order": "none"}, "notes_on_the_results": {"notes": ["The free electrons' plasma energy is 3.53 eV (4.0 across c and 2.2 along c). The plasmon is given for light polarised across c, where the crystal conducts best. That polarisation's ε₁ first rises through zero at 1.63 eV, but with an ε₂ of 12 that is too damped to count as a plasmon. The lowest zero that is sharp, or has little loss, is the plasmon at 13.13 eV.", "Up to 8 eV, the mean ε₂ of the transitions between bands has a local peak of 18 at 2.4 eV. For light polarised across c, the ε₂ of the transitions between bands is already over 1 at 0.3 eV, the lowest energy that is looked at, so no onset is given. A clear window, in which it stays under 1 just above the plasmon, is looked for only where the plasmon lies under 5 eV.", "Between 0.5 and 5 eV, a small sphere of it in water absorbs with its most prominent peak at 1.48 eV, where its cross-section for each volume is 11 μm² per μm³ and ε is −2.9 + 11i for the polarisation that absorbs most. By 5 eV that cross-section has risen further, to 67. The sphere's plasmon needs ε₁ near −3.5 and a small ε₂.", "From 2.93 eV to 3.51 eV, ε₁ is negative for one polarisation and positive for another, and that is the widest of several such stretches. But to count as hyperbolic it has to be larger in size than ε₂ in both, and no such range is 0.05 eV wide. Within that stretch it comes nearest at 3.08 eV, where ε is −1.3 + 16i across c and 2.4 + 17i along c."]}, "run_times": {"this_property": ["r²SCAN+rVV10 single point with independent-particle optics (7 atoms, 294 k-points, 147-point k-mesh for the optics, 128 bands, k·p interpolation between the k-points): 88 s on 4 vCPUs (AMD EPYC)."]}}